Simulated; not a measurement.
{"series": "Core levels after a step on β-Si₃N₄(0001) with 6.0 NH₂ and 6.0 NH per nm²: first TaL₅ binds at N–H and loses L as HL; and in this step NH₃ replaces the grafted group's L with NH₂, releasing HL", "what_changes": "the ligand L", "about": "These values are gathered from the members' own records, and the series may have further members that aren't given here. A pair of members is compared in the methods that have both. The methods disagree on it if two put it in opposite orders, each by more than any stated margin, and it's otherwise too close to tell if one is within that margin. Signs are counted likewise. A percentage is null where the mean size is within the margin. Agreement between methods doesn't show that they're right.", "quantities": [{"quantity": "Ta 4f7/2 binding energy from the clean face's vacuum level, in eV", "methods_and_checks": ["Plane-wave PAW DFT in VASP 6.6.1, as the difference of total energies with and without a core hole, corrected on a surface for the hole's periodic images. Each functional takes the same structure, which r²SCAN+rVV10 in our DFT code relaxed, mostly from a learned potential's proposal. Each element's binding energies are tied to one measured line, so the functionals' agreement on their size shows little, and it's their changes between members that test them. The runs have a frozen core, and on our test molecules r²SCAN's 2p shifts of Al, Si, P and S were on average 6 to 7% larger than all-electron PySCF's, by up to 0.6 eV, and some metals' were off by as large a share or more. A small shift whose initial- and final-state parts nearly cancel can be off by a larger one. A member with unlike atoms of an element gives the sort that its note names. Unless the quantity names an element, that atom can be of another element from one member to the next, as the one that binds comes first. Outside metals each face has its own zero, its vacuum level, so a change of binding energy between faces includes that of their potentials, and spectra wouldn't show it as it stands. Members can differ in their site and coverage, and their own records have the known errors."], "members": [{"member": "Cl", "note": "4f7/2 of Ta in Cl3H2NTa, bonded to N and 3 Cl, and to N of the surface; its own record has a doubt; its sort is unchecked against measurements", "r²SCAN": 29.18, "HSE06": 29.09, "PBEsol": 28.69}, {"member": "NMe₂", "note": "4f7/2 of Ta in C6H20N4Ta, bonded to 4 N, and to N of the surface; its sort is unchecked against measurements", "r²SCAN": 28.71, "HSE06": 28.65, "PBEsol": 28.21}], "agreement": {"margin": 0.1, "all methods": {"on_each_member's_sign": {"agree": 2, "disagree": 0}, "on_each_pair's_order": {"agree": 1, "disagree": 0}}, "HSE06 against r²SCAN": {"on_each_member's_sign": {"agree": 2, "disagree": 0}, "on_each_pair's_order": {"agree": 1, "disagree": 0}, "mean_difference": -0.075, "mean_absolute_difference_as_percent_of_the_mean_size": 0.3, "mean_absolute_difference_in_changes_between_members_as_percent_of_their_mean_size": 6.4}, "PBEsol against r²SCAN": {"on_each_member's_sign": {"agree": 2, "disagree": 0}, "on_each_pair's_order": {"agree": 1, "disagree": 0}, "mean_difference": -0.495, "mean_absolute_difference_as_percent_of_the_mean_size": 1.7, "mean_absolute_difference_in_changes_between_members_as_percent_of_their_mean_size": 2.1}}}, {"quantity": "N 1s binding energy from the clean face's vacuum level, in eV", "methods_and_checks": ["Plane-wave PAW DFT in VASP 6.6.1, as the difference of total energies with and without a core hole, corrected on a surface for the hole's periodic images. Each functional takes the same structure, which r²SCAN+rVV10 in our DFT code relaxed, mostly from a learned potential's proposal. Each element's binding energies are tied to one measured line, so the functionals' agreement on their size shows little, and it's their changes between members that test them. The runs have a frozen core, and on our test molecules r²SCAN's 2p shifts of Al, Si, P and S were on average 6 to 7% larger than all-electron PySCF's, by up to 0.6 eV, and some metals' were off by as large a share or more. A small shift whose initial- and final-state parts nearly cancel can be off by a larger one. A member with unlike atoms of an element gives the sort that its note names. Unless the quantity names an element, that atom can be of another element from one member to the next, as the one that binds comes first. Outside metals each face has its own zero, its vacuum level, so a change of binding energy between faces includes that of their potentials, and spectra wouldn't show it as it stands. Members can differ in their site and coverage, and their own records have the known errors."], "members": [{"member": "Cl", "note": "1s of N in Cl3H2NTa, bonded to 2 H and Ta; its own record has a doubt; its sort is unchecked against measurements", "r²SCAN": 401.5, "HSE06": 401.51, "PBEsol": 401.57}, {"member": "NMe₂", "note": "1s of N in C6H20N4Ta, bonded to 2 H and Ta; its sort is unchecked against measurements", "r²SCAN": 401.89, "HSE06": 401.91, "PBEsol": 401.93}], "agreement": {"margin": 0.1, "all methods": {"on_each_member's_sign": {"agree": 2, "disagree": 0}, "on_each_pair's_order": {"agree": 1, "disagree": 0}}, "HSE06 against r²SCAN": {"on_each_member's_sign": {"agree": 2, "disagree": 0}, "on_each_pair's_order": {"agree": 1, "disagree": 0}, "mean_difference": 0.015, "mean_absolute_difference_as_percent_of_the_mean_size": 0.0, "mean_absolute_difference_in_changes_between_members_as_percent_of_their_mean_size": 2.6}, "PBEsol against r²SCAN": {"on_each_member's_sign": {"agree": 2, "disagree": 0}, "on_each_pair's_order": {"agree": 1, "disagree": 0}, "mean_difference": 0.055, "mean_absolute_difference_as_percent_of_the_mean_size": 0.0, "mean_absolute_difference_in_changes_between_members_as_percent_of_their_mean_size": 7.7}}}, {"quantity": "shift from the substrate's own line, of a surface atom that the species has changed, in eV", "methods_and_checks": ["Plane-wave PAW DFT in VASP 6.6.1, as the difference of total energies with and without a core hole, corrected on a surface for the hole's periodic images. Each functional takes the same structure, which r²SCAN+rVV10 in our DFT code relaxed, mostly from a learned potential's proposal. Each element's binding energies are tied to one measured line, so the functionals' agreement on their size shows little, and it's their changes between members that test them. The runs have a frozen core, and on our test molecules r²SCAN's 2p shifts of Al, Si, P and S were on average 6 to 7% larger than all-electron PySCF's, by up to 0.6 eV, and some metals' were off by as large a share or more. A small shift whose initial- and final-state parts nearly cancel can be off by a larger one. A member with unlike atoms of an element gives the sort that its note names. Unless the quantity names an element, that atom can be of another element from one member to the next, as the one that binds comes first. Outside metals each face has its own zero, its vacuum level, so a change of binding energy between faces includes that of their potentials, and spectra wouldn't show it as it stands. Members can differ in their site and coverage, and their own records have the known errors."], "members": [{"member": "Cl", "note": "1s of surface N bonded to Si, and to Ta of the species; its own record has a doubt; its sort is unchecked against measurements", "r²SCAN": -0.36, "HSE06": -0.34, "PBEsol": -0.29}, {"member": "NMe₂", "note": "1s of surface N bonded to H and Si, and to Ta of the species; its sort is unchecked against measurements", "r²SCAN": 0.56, "HSE06": 0.58, "PBEsol": 0.5}], "agreement": {"margin": 0.1, "all methods": {"on_each_member's_sign": {"agree": 2, "disagree": 0}, "on_each_pair's_order": {"agree": 1, "disagree": 0}}, "HSE06 against r²SCAN": {"on_each_member's_sign": {"agree": 2, "disagree": 0}, "on_each_pair's_order": {"agree": 1, "disagree": 0}, "mean_difference": 0.02, "mean_absolute_difference_as_percent_of_the_mean_size": 4.3, "mean_absolute_difference_in_changes_between_members_as_percent_of_their_mean_size": 0.0}, "PBEsol against r²SCAN": {"on_each_member's_sign": {"agree": 2, "disagree": 0}, "on_each_pair's_order": {"agree": 1, "disagree": 0}, "mean_difference": 0.005, "mean_absolute_difference_as_percent_of_the_mean_size": 14.1, "mean_absolute_difference_in_changes_between_members_as_percent_of_their_mean_size": 14.1}}}]}